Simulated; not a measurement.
{"formula": "Hf2Cu2Ga3", "space_group": "Cmcm", "property": "relaxed structure and formation energy", "method": {"name": "r²SCAN", "program": "dft", "known_error": "On alloys and other crystals with few anions or none in our tests, it missed measured formation enthalpies by 0.05 eV per atom and volumes by 1.5% on average. Its competing phases and elements may have used any of our builds. Put on one zero, their energies agreed within 0.13 meV per atom in nine of ten, but about one magnetic run in fifty ended in another state."}, "notes": ["A learned potential took the relaxation's first steps, and DFT finished it. No distortion of lower symmetry was looked for, except any that an order of spins or orbitals brings, so the crystal may be unstable against one.", "The values with spin–orbit coupling rest on a further run, with no atom moved. All the others leave it out.", "The hull is built from a list of measured and predicted phases of these elements, in the same method. Most of those were relaxed by a learned potential and then loosely by DFT, which in a few left the potential's cell as it was.", "In our tests the cohesive energies of 22 transition metals missed by 0.4 eV per atom on average, and a compound carries its elements' errors in proportion.", "The states at the Fermi level are averaged over about 0.1 eV.", "A label such as Hf1 counts that element's sites, in the structure's order.", "The formation energy is relative to hcp Hf, fcc Cu and α-Ga.", "Our list of phases has no other structure of this formula, so none was compared."], "values": {"formation_energy_eV_per_atom": -0.411, "energy_above_hull_meV_per_atom": 21, "cohesive_energy_eV_per_atom": 4.56, "band_gap_eV": 0.0, "states_at_fermi_level_per_eV_per_atom": 0.22, "unenhanced_sommerfeld_coefficient_mJ_per_K2_per_mol_of_atoms": 0.52, "density_g_per_cm3": 10.31, "volume_Å3_per_atom": 15.95, "magnetic_order": "none", "formation_energy_with_spin_orbit_eV_per_atom": -0.41, "band_gap_with_spin_orbit_eV": 0.0, "states_at_fermi_level_with_spin_orbit_per_eV_per_atom": 0.23, "dimensions_of_bonding": 3, "is_polar": false, "nearest_neighbours_Å": {"Cu–Ga": 2.37, "Hf–Ga": 2.83}, "neighbours": {"Hf1": "9 Ga (4 at 2.85, 1 at 2.97 and 4 at 3.01 Å), 5 Hf (1 at 3.44, 2 at 3.54 and 2 at 3.77 Å) and 4 Cu at 3.58 Å", "Hf2": "6 Ga (4 at 2.83 and 2 at 3.00 Å), 6 Cu (2 at 2.84 and 4 at 2.87 Å) and 3 Hf (1 at 3.44 and 2 at 3.77 Å) [2 more Ga at 3.37 Å]", "Cu": "4 Ga (1 at 2.37, 2 at 2.40 and 1 at 2.47 Å), 3 Cu (1 at 2.57 and 2 at 2.79 Å) and 3 Hf (1 at 2.84 and 2 at 2.87 Å)", "Ga1": "6 Cu (4 at 2.40 and 2 at 2.47 Å) and 3 Hf (1 at 2.97 and 2 at 3.00 Å)", "Ga2": "1 Cu at 2.37 Å, 2 Ga at 2.39 and 2.46 Å and 6 Hf (2 at 2.83, 2 at 2.85 and 2 at 3.01 Å)"}, "lowest_mixture_of_other_formulas": [{"formula": "Hf2CuGa3", "space_group": "Cm", "share_of_atoms": 0.429, "formation_energy_eV_per_atom": -0.489, "structure_is_from": "the Materials Project"}, {"formula": "HfCuGa", "space_group": "P6_3mc", "share_of_atoms": 0.386, "formation_energy_eV_per_atom": -0.467, "structure_is_from": "Alexandria"}, {"formula": "HfCu6Ga6", "space_group": "Immm", "share_of_atoms": 0.186, "formation_energy_eV_per_atom": -0.233, "structure_is_from": "Alexandria"}], "energy_above_that_mixture_meV_per_atom": 21}, "structure": {"cell": {"a": 4.015, "b": 17.285, "c": 6.434}, "sites": [["Hf", "4c", 0, 0.0427, 0.25], ["Hf", "4c", 0, 0.8435, 0.25], ["Cu", "8f", 0, 0.303, 0.55], ["Ga", "4c", 0, 0.2143, 0.25], ["Ga", "8f", 0, 0.4343, 0.0585]], "relaxed_in": "r²SCAN", "before_relaxation": {"source": "a calculated one from the Alexandria database", "space_group": "Cmcm", "cell": {"a": 4.074, "b": 17.467, "c": 6.438}, "sites": [["Hf", "4c", 0, 0.0395, 0.25], ["Hf", "4c", 0, 0.8441, 0.25], ["Cu", "8f", 0, 0.3012, 0.5466], ["Ga", "4c", 0, 0.2101, 0.25], ["Ga", "8f", 0, 0.4335, 0.0555]]}}, "notes_on_the_results": {"notes": ["The relaxed crystal is itself among the listed phases, one from Alexandria.", "No lower state came from starting with parallel spins.", "Its electrons could fill whole bands, but these overlap the next by at least 1.47 eV."]}, "run_times": {"relaxation_and_ground_state": ["The learned potential PET-MAD, first guess at the structure, which DFT may not use (14 atoms): 19 s on 4 vCPUs (AMD EPYC).", "r²SCAN single point, 5 runs (14 atoms): from 17 s (48 k-points, spin-polarised) to 33 s (162 k-points, spin-polarised, light settings) on 4 vCPUs, summing to 2.2 min.", "r²SCAN relaxation (14 atoms, 200 k-points, 6 steps): 69 s on 4 vCPUs (Intel Xeon).", "r²SCAN single point with band energies (14 atoms, 240 k-points, bands at 186 k-points): 74 s on 4 vCPUs (Intel Xeon 6975P-C).", "r²SCAN single point with density of states (14 atoms, 135 k-points, 1,080-point k-mesh for the density of states): 67 s on 4 vCPUs (Intel Xeon).", "r²SCAN+SOC single point with density of states (14 atoms, 135 k-points, 1,080-point k-mesh for the density of states): 6 s on one H100 GPU.", "Together these used 24 vCPU-minutes and 6 s of an H100."]}}